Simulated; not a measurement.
{"formula": "Sr3Cu2Fe2O5Se2", "space_group": "I4/mmm", "property": "surface energy and band edges", "of": {"face": "(1 0 1)", "termination": "half a plane of Sr, with O at 0.31 Å beneath it as cut"}, "method": {"name": "r²SCAN on a slab", "program": "dft"}, "notes": ["Those differ slightly, which adds to the error of any difference between the runs, and can by itself fail a check.", "The cut leaves half of one plane on each side, and a face that ends in a whole plane can have very different values.", "The slab is bare and stoichiometric. A learned potential (PET-OMat) chose its cut and starting positions, from which r²SCAN relaxed it, with its middle held.", "The remaining notes are on the crystal's structure and ground state.", "r²SCAN can choose the wrong magnetic order, or give one to a crystal that really has none."], "caution": "Some of these results are doubtful; see the notes after them.", "values": {"surface_energy_J_per_m2": null, "ionisation_energy_eV": null, "electron_affinity_eV": null}, "structure": {"cell": {"a": 3.943, "c": 27.14}, "sites": [["Sr", "2a", 0, 0, 0], ["Sr", "4e", 0, 0, 0.1367], ["Cu", "4d", 0, 0.5, 0.25], ["Fe", "4e", 0, 0, 0.4311], ["O", "2b", 0, 0, 0.5], ["O", "8g", 0, 0.5, 0.0783], ["Se", "4e", 0, 0, 0.3064]], "relaxed_in": "r²SCAN", "starting_structure": "a calculated one from the Materials Project", "slab": {"atoms": 140, "thickness_A": 19.5, "surface_cell": {"a": 7.89, "b": 13.85, "gamma": 98.2}}}, "ground_state": {"method": "r²SCAN", "program": "dft", "energy_above_hull_meV_per_atom": 0, "magnetic_order": "antiferromagnetic"}, "notes_on_the_results": {"notes": ["The slab, or the cell that it's set against, may not have kept the crystal's state of spins and orbitals, since the slab has under a quarter of that cell's gap. So its figures are unreliable, and none is given as a value.", "The cut breaks 14.8 Sr–O (2.53 to 2.90 Å), 7.4 Sr–Se (3.19 Å), 3.7 Cu–Cu (2.79 Å), 3.7 Cu–Se (2.50 Å) and 3.7 Fe–O (1.99 Å) bonds per nm², for the two new faces together.", "The remaining notes are on the crystal's structure and ground state.", "Without a U, the gap in r²SCAN of a compound with moments on an open d shell can be several times too narrow."], "on_the_method": {"known_error": "None applies, since it gives no value."}}, "run_times": {"this_property": ["The learned potential PET-OMat, first guess at the structure, which DFT may not use (28 atoms): 10 s on 4 vCPUs (AMD EPYC).", "The learned potential PET-OMat, screening and relaxations of candidate slabs, 4 runs: from 72 s (at most 96 atoms, 1 face) to 3.6 min (at most 172 atoms, 5 faces) on 16 vCPUs (Intel Xeon), summing to 9.5 min.", "r²SCAN relaxation in a fixed cell, 9 runs (spin-polarised, cell with vacuum): from 29 s (28 atoms, 16 k-points, 5 steps) to 14 min (140 atoms, 15 k-points, 6 steps) on 16 vCPUs (AMD EPYC), summing to 71 min.", "r²SCAN relaxation in a fixed cell, 2 runs (15 k-points, spin-polarised, cell with vacuum): 14 min (168 atoms, 7 steps) and 19 min (140 atoms, 6 steps) on 32 vCPUs (AMD EPYC).", "r²SCAN single point, 12 runs (spin-polarised): from 15 s (28 atoms, 9 k-points, cell with vacuum) to 14 min (84 atoms, 28 k-points, cell with vacuum) on 16 vCPUs (AMD EPYC), summing to 49 min.", "r²SCAN single point, 4 runs (28 k-points, spin-polarised, cell with vacuum): from 18 min to 39 min (both of those: 140 atoms) on 32 vCPUs (Intel Xeon), summing to 1.9 h.", "r²SCAN single point with band energies, 3 runs (spin-polarised): from 28 s (28 atoms, 72 k-points, bands at 1 k-point) to 3.3 min (56 atoms, 36 k-points, bands at 28 k-points, cell with vacuum) on 16 vCPUs (AMD EPYC), summing to 4.4 min.", "r²SCAN single point with band energies, 2 runs (140 atoms, 28 k-points, bands at 17 k-points, spin-polarised, cell with vacuum): 25 to 51 min each on 32 vCPUs (Intel Xeon).", "HSE06 single point with band energies (28 atoms, 36 k-points, bands at 2 k-points, spin-polarised): 1.8 min on 32 vCPUs (AMD EPYC).", "HSE06 single point (28 atoms, 9 k-points, spin-polarised, cell with vacuum): 24 min on 16 vCPUs (AMD EPYC).", "r²SCAN single point (140 atoms, 12 k-points, spin-polarised, cell with vacuum): 48 min on 32 vCPUs (AMD EPYC).", "HSE06 single point, out of memory, 2 runs (84 atoms, 6 k-points, spin-polarised, cell with vacuum): 49 to 71 s each on 16 vCPUs (AMD EPYC).", "Together these used 186 vCPU-hours.", "These runs were for 4 cuts of its faces together."]}}